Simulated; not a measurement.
{"formula": "Hf2CS", "space_group": "P6_3/mmc", "property": "orbital make-up of the electronic states", "method": {"name": "r²SCAN, with Löwdin's projections of the states", "program": "our DFT code", "known_error": "In our tests on 61 crystals, our DFT code and VASP agreed within 0.05 eV on a centre and 1 point on a share nine times in ten, but another choice of orbitals often changes a share by 10 to 60% of itself, and typically moves a centre by 0.1 eV, or by 0.3 for an early metal's d and 0.7 for a metal's p."}, "notes": ["Our DFT code projects the states on free atoms' orbitals, made orthogonal by Löwdin's method, and our own script averages over energy, so counts and shares are approximate.", "A shell's centre is the mean energy of the middle 80% of its filled states, over all its element's atoms, and its marks are the means around their 10% and 90% points. Its count includes its share of the bonds, so a formally empty shell has one too.", "Energies are from the Fermi level, and states are counted down to −17 eV. A shell may have gaps between its marks, so its centre is a mean and needn't be a level. Weight in a distant band can pull a mark far out, and the centre too.", "Densities of states are of both spins, and are converged to about 5%, except beside narrow peaks and in dips. Those at the Fermi level are averaged over about 0.1 eV, so beside a steep edge they take in its tail.", "The rest of the states lies in shells that aren't named, such as most elements' outer s, or in no orbital, as between the atoms. Most metals' empty p shells aren't projected on, so their neighbours' counts and shares take in part of that weight.", "These states are calculated without spin–orbit coupling, which would split Hf 5d."], "values": {"filled_shells": {"Hf 5d": {"electrons_per_atom": 3.0, "centre_eV": null, "lower_mark_eV": null, "upper_mark_eV": -0.9}, "C 2p": {"electrons_per_atom": 3.4, "centre_eV": -4.14, "lower_mark_eV": -5.9, "upper_mark_eV": -3.2}, "S 3p": {"electrons_per_atom": 4.6, "centre_eV": -5.69, "lower_mark_eV": -7.4, "upper_mark_eV": -3.6}}, "states_at_the_fermi_level_per_eV_per_atom": 0.14, "mean_states_per_eV_per_atom_in_ranges_from_the_fermi_level": {"−1.5 to 0 eV": 0.23, "−0.3 to 0 eV": 0.12, "0 to 0.3 eV": 0.21, "0 to 1.5 eV": 0.32}, "shares_at_the_fermi_level_percent": {"Hf 5d": 86, "C 2p": 5, "S 3p": 4, "the rest": 5}, "states_at_the_fermi_level_per_eV_per_atom_of_its_element": {"Hf 5d": 0.25, "C 2p": 0.028, "S 3p": 0.026}}, "structure": {"cell": {"a": 3.378, "c": 12.021}, "sites": [["Hf", "4f", "1/3", "2/3", 0.5996], ["C", "2a", 0, 0, 0], ["S", "2c", "1/3", "2/3", 0.25]], "relaxed_in": "r²SCAN", "starting_structure": "a calculated one from the Materials Project"}, "ground_state": {"method": "r²SCAN", "program": "our DFT code", "energy_above_hull_meV_per_atom": 0, "magnetic_order": "none"}, "notes_on_the_results": {"notes": ["Part of Hf 5d lies far down, among the s bands, which pull its lower mark down to −10.9 eV, and can pull its centre too, which comes out at −4.34 eV, so neither is given as a value.", "Within 1.5 eV of the Fermi level the density of states, per eV and atom and averaged over about 0.1 eV, is highest (0.40) at +0.55 eV. Within 1.5 eV of the Fermi level it is lowest (0.12) at −0.15 eV."]}, "run_times": {"this_property": ["Our DFT code, r²SCAN single point with density of states (8 atoms, 432 k-points, 2,904-point k-mesh for the density of states): 34 s on 4 vCPUs (AMD EPYC)."]}}